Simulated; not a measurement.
{"formula": "La2Ni3Ru", "space_group": "R-3m", "property": "surface energy and work function", "of": {"face": "(1 0 -1 1)", "termination": "half a plane of Ni, with La at 0.52 Å beneath it as cut"}, "method": {"name": "r²SCAN on a slab", "program": "dft", "known_error": "In our r²SCAN tests, work functions were 0.2 eV too low on average and up to 0.7 (37 faces of 16 crystals), and five elements' mean surface energies within 21% of measurement; compounds' are untested."}, "notes": ["The slab has no spin, so any moment that Ni would take up at the face is left out.", "The surface stress is rough: in our test on one face of a metal, it went from 0.8 to 1.9 N/m with the mesh and the thickness.", "The cut leaves half of one plane on each side, and a face that ends in a whole plane can have very different values.", "The cut breaks 29.4 La–Ni (3.05 to 3.13 Å), 12.6 La–La (3.17 to 3.28 Å), 8.4 La–Ru (3.02 Å), 8.4 Ni–Ni (2.57 Å) and 4.2 Ni–Ru (2.65 Å) bonds per nm², for the two new faces together.", "The slab is bare and stoichiometric. A learned potential (PET-OMat) chose its cut and starting positions, from which r²SCAN relaxed it. A reconstruction may have been missed, and no other thickness was tried."], "caution": "Some of these results are doubtful; see the notes after them.", "values": {"surface_energy_J_per_m2": 1.24, "work_function_eV": 2.6, "tensile_surface_stress_averaged_over_directions_N_per_m": 3.2, "outer_atoms_move_out_from_slab_middle_A": {"Ni": -0.34}}, "structure": {"cell": {"a": 5.142, "c": 13.176}, "sites": [["La", "6c", 0, 0, 0.3755], ["Ni", "9d", 0.5, 0, 0.5], ["Ru", "3a", 0, 0, 0]], "relaxed_in": "r²SCAN", "starting_structure": "a guess, made by putting other elements into another crystal's structure, and relaxing or resizing it with learned potentials", "slab": {"atoms": 48, "thickness_A": 16.9, "surface_cell": {"a": 5.3, "b": 9.0, "gamma": 92.0}}}, "ground_state": {"method": "r²SCAN", "program": "dft", "energy_above_hull_meV_per_atom": 11, "magnetic_order": "none"}, "notes_on_the_results": {"notes": ["Relaxing moves La atoms by up to 1.3 Å, so the values are of a face that has rearranged, and may no longer end as it was cut.", "Another cut of this face gives 1.32 J/m², as the mean of its two sides."]}, "run_times": {"this_property": ["The learned potential PET-OMat, first guess at the structure, which DFT may not use (6 atoms): 9 s on 4 vCPUs (AMD EPYC).", "The learned potential PET-OMat, screening and relaxations of candidate slabs, 3 runs (at most 112 atoms): from 46 s (1 face) to 5.5 min (12 faces) on 16 vCPUs (Intel Xeon), summing to 7.2 min.", "r²SCAN relaxation in a fixed cell, 7 runs (cell with vacuum): from 30 s (24 atoms, 64 k-points, 5 steps) to 4.7 min (48 atoms, 40 k-points, 10 steps) on 16 vCPUs, summing to 17 min.", "r²SCAN single point, 11 runs: from 30 s (24 atoms, 121 k-points, cell with vacuum) to 2.3 min (48 atoms, 77 k-points, cell with vacuum) on 16 vCPUs (AMD EPYC), summing to 14 min.", "r²SCAN single point, 3 runs (6 atoms): from 50 s (1,815 k-points) to 2.6 min (2,178 k-points) on 4 vCPUs, summing to 5.0 min.", "Together these used 11 vCPU-hours.", "These runs were for 7 cuts of its faces together."]}}